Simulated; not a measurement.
{"formula": "Sr3YCr2O8", "space_group": "P1", "property": "altermagnetism and spin splitting", "method": {"name": "r²SCAN+U (U = 1 eV on Cr)", "program": "dft", "known_error": "Its classing of a given order agreed with a second analysis for all 137 antiferromagnets in our tests, so it is as sure as the calculated order and structure."}, "notes": ["These values belong to the calculated collinear order, which may well not be the real one, and another order would have others.", "The remaining notes are on the crystal's structure and ground state.", "In our tests on oxides, the gap in r²SCAN with a U missed measured ones by 0.5 eV on average, and was about as often too wide as too narrow.", "r²SCAN+U can choose the wrong magnetic order, or give one to a crystal that really has none.", "With a U, an order of the d orbitals can distort a crystal far more than it really does."], "caution": "The crystal's structure or ground state is in some doubt; see the notes after the results.", "values": {"is_altermagnet": false, "largest_spin_moment_within_a_sphere_μB": 2.28}, "structure": {"cell": {"a": 5.42, "b": 5.421, "c": 6.686, "alpha": 66.14, "beta": 89.57, "gamma": 88.84}, "sites": [["Sr", "1a", 0, 0, 0], ["Sr", "1a", 0.0037, 0.7144, 0.5752], ["Sr", "1a", 0.5031, 0.5035, 0.9953], ["Y", "1a", 0.476, 0.1929, 0.5604], ["Cr", "1a", 0.5024, 0.858, 0.285], ["Cr", "1a", 0.9996, 0.3604, 0.2843], ["O", "1a", 0.0506, 0.1868, 0.6073], ["O", "1a", 0.2512, 0.1206, 0.2735], ["O", "1a", 0.2572, 0.5997, 0.2906], ["O", "1a", 0.4859, 0.7374, 0.6054], ["O", "1a", 0.5169, 0.0322, 0.93], ["O", "1a", 0.7458, 0.5758, 0.3173], ["O", "1a", 0.7468, 0.1077, 0.3], ["O", "1a", 0.9875, 0.5191, 0.976]], "relaxed_in": "r²SCAN+U (U = 1 eV on Cr)", "starting_structure": "a guess, made by putting other elements into a known structure and scaling its cell"}, "ground_state": {"method": "r²SCAN+U", "program": "dft", "energy_above_hull_meV_per_atom": 15, "magnetic_order": "antiferromagnetic", "kind_of_order_is_decided_in_this_method": false}, "notes_on_the_results": {"notes": ["In the calculated order, spins are parallel out to 3.81 Å, and opposed in all of the Cr1–Cr2 pairs at 3.87 Å and in all of the Cr1–Cr1 pairs at 5.42 Å. An element's sites are numbered as they come in the structure. The real crystal's pattern can be another.", "It isn't an altermagnet, since a translation takes one spin's atoms to the other's, which makes the two spins' bands the same at every k-point. None of the orders that were searched is one.", "The remaining notes are on the crystal's structure and ground state.", "The crystal's relaxation began in space group Amm2 with 14 atoms in the primitive cell, and didn't keep that symmetry.", "The magnetic order is undecided, since the lowest states are too close to rank with confidence.", "The gap depends on the order: in r²SCAN+U and on the same k-points, another state, with a net moment of 1.0 μB per formula unit, has a gap that is 0.07 eV wider."]}}